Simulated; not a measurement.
{"formula": "KNaFe2Br6", "space_group": "C2/c", "property": "relaxed structure and formation energy", "method": {"name": "r²SCAN+U+rVV10 (U = 2.5 eV on Fe)", "program": "dft", "known_error": "On oxides and halides with a U in our tests, it missed measured formation enthalpies by 0.03 eV per atom and volumes by 2% on average. Its competing phases and elements may have used any of our builds. Put on one zero, their energies agreed within 0.13 meV per atom in nine of ten, but about one magnetic run in fifty ended in another state."}, "notes": ["A learned potential took the relaxation's first steps, and DFT finished it. No distortion of lower symmetry was looked for, except any that an order of spins or orbitals brings, so the crystal may be unstable against one.", "The hull is built from a list of measured and predicted phases of these elements, in the same method. Most of those were relaxed by a learned potential and then loosely by DFT, which in a few left the potential's cell as it was.", "The energies of the metals with a U, and of O₂, F₂ and Cl₂, each have a shift that is fitted to measured formation enthalpies.", "A label such as Br1 counts that element's sites, in the structure's order.", "The formation energy is relative to bcc K, bcc Na, Fe's fitted energy and solid Br₂.", "Our list of phases has no other structure of this formula, so none was compared.", "In our tests on five chlorides and bromides, the gap in r²SCAN with a U was up to 1.5 eV too narrow.", "r²SCAN+U+rVV10 can choose the wrong magnetic order, or give one to a crystal that really has none."], "caution": "Some of these results are doubtful; see the notes after them.", "values": {"formation_energy_eV_per_atom": -1.218, "energy_above_hull_meV_per_atom": 54, "band_gap_eV": 2.94, "gap_is_direct": true, "least_direct_gap_eV": 2.94, "density_g_per_cm3": 3.56, "volume_Å3_per_atom": 30.48, "magnetic_order": "antiferromagnetic", "kind_of_order_is_decided_in_this_method": true, "net_moment_μB_per_formula_unit": 0.0, "dimensions_of_bonding": 3, "is_polar": false, "nearest_neighbours_Å": {"Fe–Br": 2.41, "Na–Br": 2.89, "K–Br": 3.31}, "neighbours": {"K": "8 Br at 3.31 to 3.48 Å", "Na": "6 Br (2 at 2.89, 2 at 2.90 and 2 at 2.96 Å) [NaBr₆ octahedron, angles 81 to 115°]", "Fe": "4 Br (2 at 2.41, 1 at 2.53 and 1 at 2.55 Å) [FeBr₄ tetrahedron, angles 100 to 119°]", "Br1": "1 Fe at 2.41 Å, 2 Na at 2.89 and 2.96 Å and 1 K at 3.35 Å", "Br2": "2 Fe at 2.53 and 2.55 Å (121° apart) and 2 K at 3.40 and 3.48 Å", "Br3": "1 Fe at 2.41 Å, 1 Na at 2.90 Å and 1 K at 3.31 Å"}, "lowest_mixture_of_other_formulas": [{"formula": "KFeBr3", "space_group": "Pnma", "share_of_atoms": 0.5, "formation_energy_eV_per_atom": -1.32, "structure_is_from": "the Materials Project"}, {"formula": "FeBr2", "space_group": "P-3m1", "share_of_atoms": 0.3, "formation_energy_eV_per_atom": -0.838, "structure_is_from": "the Materials Project"}, {"formula": "NaBr", "space_group": "Fm-3m", "share_of_atoms": 0.2, "formation_energy_eV_per_atom": -1.8, "structure_is_from": "the Materials Project"}], "energy_above_that_mixture_meV_per_atom": 54}, "structure": {"cell": {"a": 14.078, "b": 11.93, "c": 7.499, "beta": 104.51}, "sites": [["K", "4e", 0, 0.1752, 0.25], ["Na", "4e", 0, 0.5928, 0.25], ["Fe", "8f", 0.2166, 0.099, 0.7442], ["Br", "8f", 0.1077, 0.4043, 0.1332], ["Br", "8f", 0.1367, 0.0419, 0.0007], ["Br", "8f", 0.1468, 0.2774, 0.6304]], "relaxed_in": "r²SCAN+U+rVV10 (U = 2.5 eV on Fe)", "before_relaxation": {"source": "a calculated one from the Alexandria database", "space_group": "C2/c", "cell": {"a": 14.192, "b": 12.682, "c": 7.625, "beta": 106.57}, "sites": [["K", "4e", 0, 0.1862, 0.25], ["Na", "4e", 0, 0.5953, 0.25], ["Fe", "8f", 0.2108, 0.0901, 0.7615], ["Br", "8f", 0.1119, 0.4117, 0.1452], ["Br", "8f", 0.1382, 0.0367, 0.01], ["Br", "8f", 0.1443, 0.2601, 0.655]]}}, "notes_on_the_results": {"notes": ["Through its 6 Br, Na shares edges with 2 Na, and corners with 6 Fe. Through its 4 Br, Fe shares corners with 3 Na and 2 Fe (Fe–Br–Fe 121°). That count leaves out K.", "Occupations of the d shells' natural orbitals, out of 1 for each spin, with U = 2.5 eV on Fe: Fe, majority 1.00 × 5 and minority 0.99, 0.11, 0.10, 0.06, 0.05.", "The electrons with a U may settle in several states, and this is the lowest that a search found in this cell.", "The band gap is direct, at the zone-boundary point k = (1, 0, 0). The valence bands are as high at the zone-boundary point k = (0, 0, 0.5), to within 0.01 eV. Here k is in the reciprocal axes of the conventional cell."]}, "run_times": {"relaxation_and_ground_state": ["The learned potential PET-OMat, first guess at the structure, which DFT may not use (20 atoms): 12 s on 4 vCPUs (AMD EPYC).", "r²SCAN+U+rVV10 single point, 17 runs (spin-polarised): from 7 s (20 atoms, 18 k-points, light settings) to 45 s (40 atoms, 12 k-points, light settings) on 16 vCPUs, summing to 5.4 min.", "r²SCAN+U+rVV10 single point, 3 runs (20 atoms, light settings): from 32 s (18 k-points) to 49 s (12 k-points, spin-polarised) on 4 vCPUs (Intel Xeon), summing to 2.1 min.", "r²SCAN+U+rVV10 search for the lowest filling of the orbitals, 2 runs (20 atoms, 4 k-points, spin-polarised, light settings): 76 s to 4.5 min each on 4 vCPUs.", "r²SCAN+U+rVV10 relaxation (20 atoms, 18 k-points, spin-polarised, 6 steps): 54 s on 16 vCPUs (Intel Xeon).", "r²SCAN+U+rVV10 single point with band energies, 2 runs (20 atoms, 75 k-points, spin-polarised): 29 s (bands at 31 k-points) and 1.9 min (bands at 59 k-points) on 16 vCPUs.", "Together these used 2.9 vCPU-hours."]}}